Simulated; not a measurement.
{"formula": "NaPuBr6", "space_group": "R-3", "property": "band gap", "method": {"name": "HSE06, without phonons or spin–orbit coupling", "program": "dft", "known_error": "We have no test on such magnets, and in our tests on four magnetic dioxides of actinides HSE06 missed the measured gap by 0.3 eV on average."}, "notes": ["Whether the gap is direct is judged in the zone of the magnetic cell, which is twice as large as the crystal's primitive cell and folds its bands.", "Spin–orbit coupling, which is left out, splits a partly filled f shell, and may change this gap markedly.", "The remaining notes are on the crystal's structure and ground state.", "A partly filled 5f shell has several states in r²SCAN, and a calculation can end in one that is up to 0.1 eV per atom above the lowest, with another gap and another ranking of the magnetic orders.", "r²SCAN puts the filled 5f levels of plutonium too high and the empty ones too low, so the real gap may be much wider than r²SCAN's, as it was by 1.5 to 2 eV in our tests of three dioxides.", "r²SCAN+rVV10 can choose the wrong magnetic order, or give one to a crystal that really has none."], "caution": "The crystal's structure or ground state is in some doubt; see the notes after the results.", "values": {"band_gap_eV": 1.42, "gap_type": "indirect, but nearly direct", "least_direct_gap_eV": 1.45, "band_gap_with_spin_orbit_eV": null}, "structure": {"cell": {"a": 6.829, "c": 19.056}, "sites": [["Na", "3a", 0, 0, 0], ["Pu", "3b", 0, 0, 0.5], ["Br", "18f", 0.0248, 0.3326, 0.4191]], "relaxed_in": "r²SCAN+rVV10", "starting_structure": "a calculated one from the Alexandria database"}, "ground_state": {"method": "r²SCAN+rVV10", "program": "dft", "energy_above_hull_meV_per_atom": 74, "band_gap_eV": 0.78, "band_gap_with_spin_orbit_eV": 0.8, "magnetic_order": "antiferromagnetic"}, "notes_on_the_results": {"notes": ["HSE06 with spin–orbit coupling isn't set up here for magnets. The change that the coupling makes in r²SCAN+rVV10 would leave a gap of 1.44 eV, but what it does to this partly filled shell there needn't hold in HSE06.", "The remaining notes are on the crystal's structure and ground state.", "The ground state's moments on plutonium are the spins alone, without the orbital moments that spin–orbit coupling brings. The real moments on plutonium, and their order, may be quite different, or they may vanish."]}, "run_times": {"this_property": ["HSE06 single point with band energies, 2 runs (16 atoms, 18 k-points, bands at 9 k-points, spin-polarised): 11 to 19 min each on 32 vCPUs (AMD EPYC).", "PBEsol+U single point, 2 runs (16 atoms, 8 k-points, spin-polarised): 36 to 50 s each on 4 vCPUs (Intel Xeon).", "PBEsol+U search for the lowest filling of the orbitals (16 atoms, 8 k-points, spin-polarised, light settings): 2.7 min on 4 vCPUs (Intel Xeon).", "Together these used 16 vCPU-hours."]}}